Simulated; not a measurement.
{"formula": "Sc2MnCuC", "space_group": "P4/mmm", "property": "relaxed structure and formation energy", "method": {"name": "r²SCAN", "program": "dft", "known_error": "On magnetic metals in our tests, it missed measured formation enthalpies by 0.08 eV per atom and volumes by 2% on average. Its competing phases and elements may have used any of our builds. Put on one zero, their energies agreed within 0.13 meV per atom in nine of ten, but about one magnetic run in fifty ended in another state."}, "notes": ["A learned potential took the relaxation's first steps, and DFT finished it. No distortion of lower symmetry was looked for, except any that an order of spins or orbitals brings, so the crystal may be unstable against one.", "The hull is built from a list of measured and predicted phases of these elements, in the same method. Most of those were relaxed by a learned potential and then loosely by DFT, which in a few left the potential's cell as it was.", "In our tests the cohesive energies of 22 transition metals missed by 0.4 eV per atom on average, and a compound carries its elements' errors in proportion.", "The states at the Fermi level are averaged over about 0.1 eV.", "Our list of phases has no other structure of this formula, so none was compared.", "r²SCAN can give a metal moments that are too large, or that the real one lacks, and can choose the wrong order."], "values": {"formation_energy_eV_per_atom": -0.374, "energy_above_hull_meV_per_atom": 36, "cohesive_energy_eV_per_atom": 4.93, "band_gap_eV": 0.0, "states_at_fermi_level_per_eV_per_atom": 0.4, "unenhanced_sommerfeld_coefficient_mJ_per_K2_per_mol_of_atoms": 0.94, "density_g_per_cm3": 4.71, "volume_Å3_per_atom": 15.53, "magnetic_order": "antiferromagnetic", "kind_of_order_is_decided_in_this_method": true, "net_moment_μB_per_formula_unit": 0.0, "dimensions_of_bonding": 3, "is_polar": false, "nearest_neighbours_Å": {"Mn–C": 1.92, "Sc–C": 2.25, "Sc–Cu": 2.96}, "neighbours": {"Sc": "2 C at 2.25 Å (180° apart), 4 Mn at 2.96 Å, 4 Cu at 2.96 Å and 4 Sc at 3.18 Å", "Mn": "2 C at 1.92 Å (180° apart), 8 Sc at 2.96 Å and 4 Cu at 3.18 Å", "Cu": "8 Sc at 2.96 Å and 4 Mn at 3.18 Å [cuboctahedron]", "C": "2 Mn at 1.92 Å (180° apart) and 4 Sc at 2.25 Å [CMn₂Sc₄ octahedron]"}, "shortest_distances_of_other_pairs_Å": {"Mn–Mn": 3.84, "Cu–Cu": 3.84}, "lowest_mixture_of_other_formulas": [{"formula": "Sc2C", "space_group": "R-3m", "share_of_atoms": 0.35, "formation_energy_eV_per_atom": -0.579, "structure_is_by_analogy": true}, {"formula": "Mn2Cu", "space_group": "I4/mmm", "share_of_atoms": 0.3, "formation_energy_eV_per_atom": -0.118, "structure_is_from": "our own calculations"}, {"formula": "Sc3Cu3C", "space_group": "Fd-3m", "share_of_atoms": 0.233, "formation_energy_eV_per_atom": -0.416, "structure_is_by_analogy": true}, {"formula": "Sc4C3", "space_group": "I-43d", "share_of_atoms": 0.117, "formation_energy_eV_per_atom": -0.641, "structure_is_from": "the Materials Project"}], "energy_above_that_mixture_meV_per_atom": 36}, "structure": {"cell": {"a": 4.495, "c": 3.843}, "sites": [["Sc", "2e", 0, 0.5, 0.5], ["Mn", "1a", 0, 0, 0], ["Cu", "1c", 0.5, 0.5, 0], ["C", "1b", 0, 0, 0.5]], "relaxed_in": "r²SCAN", "before_relaxation": {"source": "a calculated one from the Alexandria database", "space_group": "P4/mmm", "cell": {"a": 4.527, "c": 3.733}, "sites": [["Sc", "2e", 0, 0.5, 0.5], ["Mn", "1a", 0, 0, 0], ["Cu", "1c", 0.5, 0.5, 0], ["C", "1b", 0, 0, 0.5]]}}, "notes_on_the_results": {"notes": ["The formation energy is relative to hcp Sc (ferromagnetic in r²SCAN, unlike the real metal; the moments lower that metal by about 40 meV per Sc atom), antiferromagnetic δ-Mn (lower in r²SCAN than its usual form), fcc Cu and graphite."]}, "run_times": {"relaxation_and_ground_state": ["The learned potential PET-OMat, first guess at the structure, which DFT may not use (5 atoms): 8 s on 4 vCPUs (Intel Xeon).", "r²SCAN single point, 12 runs: from 5 s (5 atoms, 504 k-points, spin-polarised, light settings) to 35 s (10 atoms, 576 k-points, spin-polarised) on 4 vCPUs (AMD EPYC), summing to 2.8 min.", "r²SCAN relaxation, 3 runs (5 atoms, 448 k-points): from 7 s (2 steps) to 17 s (spin-polarised, 6 steps) on 4 vCPUs (AMD EPYC), summing to 37 s.", "r²SCAN relaxation (10 atoms, 256 k-points, spin-polarised, 5 steps): 22 s on 16 vCPUs (AMD EPYC).", "r²SCAN single point with band energies (10 atoms, 576 k-points, bands at 160 k-points, spin-polarised): 16 s on 16 vCPUs (AMD EPYC).", "Together these used 24 vCPU-minutes."]}}